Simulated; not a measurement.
{"formula": "Cs2CoS2", "space_group": "Ibam", "property": "refractive index and optical absorption", "method": {"name": "r²SCAN+rVV10 by independent particles, moved to HSE06's gap, without excitons, local fields, phonons or spin–orbit coupling", "program": "dft", "known_error": "We have no test on magnets, and in our tests on 54 other crystals with direct gaps over 1.2 eV, it missed the refractive index measured below the gap by 3% on average."}, "notes": ["HSE06 can open a false gap in a magnetic chalcogenide, pnictide or intermetallic compound of V, Cr, Fe, Co or Ni that is really a metal, or make a real gap far too wide: in one of our tests three times the measured one.", "The onsets share the error of HSE06's gap. In our tests on 44 magnetic insulators of 3d metals, HSE06 missed the measured gap, mostly an edge of absorption, by 0.7 eV on average, and was usually too wide.", "The remaining notes are on the crystal's structure and ground state.", "Without a U, the gap in r²SCAN+rVV10 of a compound with moments on an open d shell can be several times too narrow.", "r²SCAN+rVV10 can choose the wrong magnetic order, or give one to a crystal that really has none."], "caution": "Some of these results are doubtful; see the notes after them.", "structure": {"cell": {"a": 7.165, "b": 13.72, "c": 6.248}, "sites": [["Cs", "8j", 0.163, 0.3493, 0], ["Co", "4a", 0, 0, 0.25], ["S", "8j", 0.1666, 0.0908, 0]], "relaxed_in": "r²SCAN+rVV10", "starting_structure": "a calculated one from the Materials Project"}, "values": {"refractive_index_at_long_wavelengths": 1.96, "electronic_permittivity": 3.86, "refractive_index_at_589_nm": 2.03, "refractive_index_at_589_nm_by_polarisation": {"along a": 1.97, "along b": 1.97, "along c": 2.15}, "birefringence_at_long_wavelengths": 0.145, "birefringence_at_589_nm": 0.182, "abbe_number": 19, "onset_of_direct_absorption_at_1_per_μm_eV": 3.5, "onset_above_band_gap_eV": 0.06, "onset_of_direct_absorption_at_10_per_μm_eV": 3.55, "direct_absorption_at_589_nm_per_μm": 0, "efficiency_of_an_ideal_solar_cell_0.5_μm_thick_by_direct_absorption_percent": 1.2}, "ground_state": {"method": "r²SCAN+rVV10", "program": "dft", "energy_above_hull_meV_per_atom": 0, "magnetic_order": "antiferromagnetic"}, "notes_on_the_results": {"notes": ["Every transition is moved up by 2.01 eV, which makes the least direct gap 3.50 eV, as in HSE06. The band gap in HSE06 is 3.44 eV, and without phonons nothing is absorbed between the two.", "The transition across r²SCAN+rVV10's least direct gap is weak: its Kane energy 2|p|²/m is 0.13 eV, as a mean over polarisations (0.00 along a, 0.00 along b and 0.40 along c). That is summed over the 2 transitions within about 0.03 eV of the lowest. The first transition at that point whose mean Kane energy is 1 eV or more lies 2.15 eV higher. But absorption is strong just above that gap, so the transition across the least direct gap doesn't describe the edge.", "Some polarisation reaches 1 per μm at 3.50 eV, and at 3.76 eV all of them do, a spread of 0.26 eV. By axis, it is first reached at 3.76 eV along a, 3.73 eV along b and 3.50 eV along c.", "Up to 10 eV, the mean ε₂, smoothed, has 5 peaks, of which the lowest in energy and the most prominent are 1.1 at 3.9 eV, 2.6 at 4.5 eV, 3.5 at 5.6 eV and 4.7 at 8.2 eV.", "The shift exceeds the gap that it corrects, so the strength of the absorption near the edge is uncertain. Where that absorption is strong, the index is uncertain too, even at long wavelengths. In a magnet one shift for all transitions is crude, and those within an ion's own shell, which colour many such crystals, are missing."]}, "run_times": {"this_property": ["HSE06 single point with band energies (20 atoms, 18 k-points, bands at 8 k-points, spin-polarised): 69 s on 32 vCPUs (AMD EPYC).", "r²SCAN+rVV10 single point with independent-particle optics, 2 runs (20 atoms, 64 k-points, spin-polarised): 50 s (1 k-point for the optics, 52 empty bands) and 20 min (127 empty bands) on 16 vCPUs (AMD EPYC).", "Together these used 6.0 vCPU-hours."]}}